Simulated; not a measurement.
{"formula": "Ag2SnTeSe2", "space_group": "Cmc2_1", "property": "electronic permittivity and Born charges", "method": {"name": "HSE06 perturbation theory, with the ions held, on the structure from r²SCAN+rVV10", "program": "dft", "known_error": "In our tests of HSE06 on 19 crystals without moments, the electronic permittivity was typically 2% from the measured one, and at worst 35% too low."}, "notes": ["The structure's stability wasn't tested in HSE06.", "The remaining notes are on the crystal's structure and ground state.", "The ground state's two gaps alone don't show whether spin–orbit coupling has inverted the bands.", "r²SCAN+rVV10 puts Cu's and Ag's filled d levels too high, so such a compound's gap is typically 0.6 to 1.1 eV too narrow, and can close."], "caution": "Some of these results are doubtful; see the notes after them.", "values": {"electronic_permittivity": null, "refractive_index": null, "principal_refractive_indices": null, "birefringence": null, "reflectance_below_the_gap": null, "electronic_polarisability_Å3_per_formula_unit": null, "electronic_permittivity_tensor": null, "born_charges_e": null}, "structure": {"cell": {"a": 12.781, "b": 7.557, "c": 7.246}, "sites": [["Ag", "8b", 0.1724, 0.1549, 0], ["Sn", "4a", 0, 0.3161, 0.4534], ["Te", "4a", 0, 0.3271, 0.8446], ["Se", "8b", 0.1682, 0.1672, 0.3611]], "relaxed_in": "r²SCAN+rVV10", "starting_structure": "a calculated one from the Alexandria database"}, "ground_state": {"method": "r²SCAN+rVV10", "program": "dft", "energy_above_hull_meV_per_atom": 61, "magnetic_order": "none"}, "notes_on_the_results": {"notes": ["The numbers that follow are only as calculated, and are too unsure to count as results. The response to a field didn't converge with the k-points of our usual mesh, and no finer one was run.", "Electronic permittivity ε∞, with the ions held: 7.63 along a, 8.01 along b and 8.48 along c, with a mean of 8.04. Well below the gap and above the vibrations, the mean gives a refractive index of 2.835, and the birefringence is 0.151.", "Born charges in e, as means over directions: Ag +1.22 (principal values +0.97, +1.34 and +1.36), Sn +2.88 (principal values +2.54, +2.76 and +3.35), Te −1.56 (principal values −2.74, −1.15 and −0.79), Se −1.88 (principal values −2.29, −1.76 and −1.59).", "Where the gap without exact exchange is narrow or closed, as it is here, HSE06's electronic permittivity can be far off.", "Spin–orbit coupling may invert the bands, and these values, which leave it out, could then be far off."]}, "run_times": {"this_property": ["HSE06 single point (12 atoms, 3×3×3 k-mesh): 40 s on 16 vCPUs (AMD EPYC).", "HSE06 DFPT permittivity and Born charges with their ground state (12 atoms, 3×3×3 k-mesh): 26 min on 32 vCPUs (AMD EPYC).", "Together these used 14 vCPU-hours."]}}